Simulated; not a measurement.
{"reaction": "CoCl2(tmeda) → CoCl2 + tmeda", "what": "Loss of tmeda from dichloro(tetramethylethylenediamine)cobalt as a neutral molecule, in the gas", "ligands": {"tmeda": "tetramethylethylenediamine"}, "about": "Each species is calculated as one uncharged molecule in vacuum, in its lowest form found, whatever its form in a real solid, liquid or vapour. Molecules are chosen to fill series, and some have never been made.", "series": ["Loss of tmeda from MCl2(tmeda) as a neutral molecule, in the gas", "Loss of L from CoCl2L as a neutral molecule, in the gas"], "method": {"program": "The DFT code, in Gaussian basis sets, with all electrons and scalar relativity (X2C).", "structures": "Shapes, conformers and spins were searched with the learned potential OrbMol-v2. The lowest few of each spin were then relaxed in PBE0-D3(BJ), which also gave the harmonic vibrations. That used x2c-TZVPPall on C and H, and the energies' basis on other atoms.", "energies": "Single points on those structures, each with a search for lower electronic states, in x2c-TZVPPall (quadruple zeta from K on) with added diffuse functions, and with no counterpoise correction. Open shells are unrestricted, and so is a singlet where that lowers it. Each species has the spin that is lowest in ωB97M-V, which is the main method. ωB97M(2) is a double hybrid. Its second-order term can fail badly for a partly filled d shell, above all in the first row.", "CCSD(T)": "On restricted Hartree–Fock orbitals, in x2c-TZVPPall, plus MP2's change on going to x2c-QZVPPall with added diffuse functions. Hf to Hg instead have cc-pwCVTZ-PP and cc-pwCVQZ-PP, with core potentials. The valence is correlated, with any shells just under it, and the rest is frozen. It isn't extrapolated to a complete basis.", "thermal_terms": "An ideal gas at 1 bar, of rigid rotors with PBE0-D3(BJ)'s unscaled harmonic vibrations. The entropy of modes under about 100 cm⁻¹ is damped by Grimme's formula. Only one conformer counts, so entropies and free energies of floppy molecules are rough. All the methods share these terms, and the spin–orbit shift.", "charges_and_bond_orders": "Intrinsic charges and spin populations come from the DFT code's own form of intrinsic atomic orbitals, and bond orders are Wiberg–Mayer indices in similar orbitals.", "spin_orbit_coupling": "Only degenerate radicals' first-order lowering is counted, from their PBE0 orbitals, or for a free atom from the DFT code's built-in PBE atom."}, "check_against_measurements": "This reaction counts as unchecked, as the check had too few cases like it. On 25 measured binding enthalpies of neutral ligands (mostly CO on transition metals, and amines and ethers on group 13), ωB97M-V is off by a mean of 13 kJ/mol (12%), and misses the marks that were set beforehand.", "check_of_the_search": "Of 139 random reactions that were searched again, with 2.5 times the effort and other random starts, 0 of 263 species and 2 of 32 saddles came out over 4 kJ/mol lower. The largest fall in a barrier was 41 kJ/mol (13%). The reaction enthalpies moved by a mean of 0.1 kJ/mol (0.04%). That leaves out 1 whose repeat hadn't ended.", "doubts": ["Some of these results are doubtful; see the notes after them."], "products_less_reactants": {"enthalpy_at_298_K_kJ_per_mol": {"ωB97M-V": 213.7, "PBE0-D3(BJ)": 211.0, "r²SCAN-D4": 209.6, "ωB97M(2)": 226.2, "CCSD(T)": 244.2}, "agreement": "The 5 values agree on its sign. They span 35 kJ/mol, or 16% of ωB97M-V's.", "its_parts_kJ_per_mol": {"ωB97M-V electronic energy": 228.8, "spin–orbit shift": -6.2, "PBE0-D3(BJ) zero-point energy": -11.5, "heating to 298 K": 2.5}, "PBE0-D3(BJ)_entropy_at_298_K_J_per_mol_K": 174, "ωB97M-V_Gibbs_energy_at_1_bar_kJ_per_mol": {"298 K": 162, "500 K": 127, "700 K": 92}, "D3(BJ)_dispersion's_part_of_PBE0's_value_kJ_per_mol": 30.1}, "the_broken_bond_in_PBE0-D3(BJ)": {"ligand": "tmeda", "binds": "by 2 of its 2 possible donor atoms", "distances_Å": {"Co–N": [2.127, 2.128]}, "sum_of_those_bonds'_orders": 0.47, "ligand's_intrinsic_charge_e": 0.23, "ligand's_Bader_charge_e": 0.22, "electronic_energy_to_part_the_unrelaxed_fragments_kJ_per_mol": 289, "their_relaxation_afterwards_kJ_per_mol": {"the rest": -46, "the ligand": -17}}, "ceilings_on_the_rate": {"method": "A rough ceiling, as no path was searched: the equilibrium constant, times the rate at which the two products would rejoin if every collision of hard spheres 5 Å across did so, and at most kT/h. A barrier to rejoining, a change of spin or the need to line up makes the real rate lower, perhaps by powers of ten. It's the forward rate alone, in the high-pressure limit, so a small molecule at a reactor's pressure can be far slower, and a surface far faster. The rates aren't checked against measurements, and an error of 10 kJ/mol changes one 8-fold at 300 °C. The methods share their entropies, whose error can be tenfold too, and isn't in the spread.", "200 °C": {"log10_of_the_rate_per_s": {"ωB97M-V": -4.8, "PBE0-D3(BJ)": -4.5, "r²SCAN-D4": -4.4, "ωB97M(2)": -6.2, "CCSD(T)": -8.2}, "spread_across_methods_in_powers_of_ten": 3.8, "in_ωB97M-V": {"set_by": "the products' parting", "ΔH_kJ_per_mol": 213, "log10_of_the_prefactor_of_exp(−ΔH/RT)_per_s": 18.7}}, "300 °C": {"log10_of_the_rate_per_s": {"ωB97M-V": -0.8, "PBE0-D3(BJ)": -0.5, "r²SCAN-D4": -0.4, "ωB97M(2)": -1.9, "CCSD(T)": -3.5}, "spread_across_methods_in_powers_of_ten": 3.2, "in_ωB97M-V": {"set_by": "the products' parting", "ΔH_kJ_per_mol": 212, "log10_of_the_prefactor_of_exp(−ΔH/RT)_per_s": 18.6}}, "400 °C": {"log10_of_the_rate_per_s": {"ωB97M-V": 2.1, "PBE0-D3(BJ)": 2.3, "r²SCAN-D4": 2.4, "ωB97M(2)": 1.1, "CCSD(T)": -0.3}, "spread_across_methods_in_powers_of_ten": 2.7, "in_ωB97M-V": {"set_by": "the products' parting", "ΔH_kJ_per_mol": 211, "log10_of_the_prefactor_of_exp(−ΔH/RT)_per_s": 18.5}}}, "species": [{"species": "CoCl2(tmeda)", "name": "dichloro(tetramethylethylenediamine)cobalt", "formula": "C6H16Cl2CoN2", "spin": "quartet", "⟨S²⟩_in_ωB97M-V": 3.757, "spins_tried": ["doublet", "quartet"], "starts_relaxed": {"by the learned potential": 46, "by DFT, until clearly higher": 3}, "in_PBE0-D3(BJ)": {"bonds_to_the_centre": [{"ligand": "Cl", "count": 2, "distances_Å": {"Co–Cl": 2.201}, "bond_order": 0.48, "relaxed_force_constant_N_per_m": 162, "ligand's_intrinsic_charge_e": -0.7}, {"ligand": "tmeda", "count": 1, "binds": "by 2 of its 2 possible donor atoms", "distances_Å": {"Co–N": [2.127, 2.128]}, "sum_of_those_bonds'_orders": 0.47, "ligand's_intrinsic_charge_e": 0.23}], "angles_degrees": {"Cl–Co–Cl": [131], "Cl–Co–N": [107, 108], "N–Co–N": [87]}, "centre's_charge_e": {"intrinsic": 1.18, "Bader": 1.18}, "centre's_intrinsic_spin_population": 2.68, "dipole_moment_D": 8.48, "highest_filled_level_eV": -6.47, "orbital_gap_eV": 5.11, "zero_point_energy_kJ_per_mol": 602.7, "entropy_at_298_K_J_per_mol_K": 511, "strongest_harmonic_infrared_bands_[cm⁻¹,km/mol]": [[393, 78], [1496, 102], [1502, 44], [3016, 193], [3028, 98]], "atoms_Å": "Co 0.000 0.000 0.000; Cl -1.974 0.817 -0.529; Cl 1.358 0.502 1.657; C -1.519 -2.591 0.071; N -0.146 -2.120 -0.114; C 0.728 -2.763 0.870; C 0.309 -2.389 -1.485; C 1.498 -1.525 -1.857; N 1.171 -0.094 -1.773; C 2.393 0.705 -1.671; C 0.399 0.340 -2.940; H -1.589 -3.672 -0.101; H -2.182 -2.060 -0.609; H -1.837 -2.374 1.089; H 0.708 -3.853 0.745; H 0.392 -2.503 1.871; H 1.749 -2.401 0.772; H 0.567 -3.449 -1.607; H -0.527 -2.182 -2.155; H 2.325 -1.713 -1.170; H 1.847 -1.785 -2.864; H 3.034 0.554 -2.549; H 2.931 0.435 -0.764; H 2.127 1.758 -1.603; H 0.131 1.388 -2.821; H 0.986 0.211 -3.857; H -0.530 -0.219 -3.016"}}, {"species": "CoCl2", "name": "cobalt dichloride", "formula": "Cl2Co", "spin": "quartet", "⟨S²⟩_in_ωB97M-V": 3.762, "spins_tried": ["doublet", "quartet"], "starts_relaxed": {"by the learned potential": 14, "by DFT, until clearly higher": 7}, "in_PBE0-D3(BJ)": {"bonds_to_the_centre": [{"ligand": "Cl", "count": 2, "distances_Å": {"Co–Cl": 2.078}, "bond_order": 0.7, "relaxed_force_constant_N_per_m": 259, "ligand's_intrinsic_charge_e": -0.57}], "angles_degrees": {"Cl–Co–Cl": [180]}, "centre's_charge_e": {"intrinsic": 1.14, "Bader": 1.13}, "centre's_intrinsic_spin_population": 2.72, "dipole_moment_D": 0.0, "highest_filled_level_eV": -8.91, "orbital_gap_eV": 5.1, "zero_point_energy_kJ_per_mol": 6.2, "entropy_at_298_K_J_per_mol_K": 286, "strongest_harmonic_infrared_bands_[cm⁻¹,km/mol]": [[517, 136]], "atoms_Å": "Co 0.000 0.000 0.000; Cl 1.914 -0.269 0.765; Cl -1.914 0.269 -0.765"}}, {"species": "tmeda", "name": "tetramethylethylenediamine", "formula": "C6H16N2", "smiles": "CN(C)CCN(C)C", "spin": "singlet"}], "notes_on_the_results": {"doubts": ["ωB97M-V's reaction energy is 30 kJ/mol below CCSD(T)'s 259 (both electronic), so the main value is unsure."]}, "run_times": ["search over shapes, conformers and spins, with the learned potential OrbMol-v2, 3 runs (3 to 27 atoms): 10 to 205 s each on 4 vCPUs (AMD EPYC).", "PBE0-D3(BJ) relaxations and vibrations, in the DFT code (27 atoms): 1,412 s on 16 vCPUs (AMD EPYC).", "single points in four functionals, with PBE0's charges and bond orders, in the DFT code (27 atoms): 668 s on 16 vCPUs (AMD EPYC).", "PBE0-D3(BJ) relaxations and vibrations, in the DFT code (3 atoms): 777 s on 4 vCPUs (AMD EPYC).", "single points in four functionals, with PBE0's charges and bond orders, in the DFT code (3 atoms): 56 s on 4 vCPUs (AMD EPYC).", "PBE0-D3(BJ) relaxations and vibrations, in the DFT code (24 atoms): 144 s on 8 vCPUs (AMD EPYC).", "single points in four functionals, with PBE0's charges and bond orders, in the DFT code (24 atoms): 118 s on 8 vCPUs (AMD EPYC).", "CCSD(T) in a triple-zeta basis, and MP2 in a quadruple-zeta one, in the DFT code (27 atoms): 471 s on one H200.", "CCSD(T) in a triple-zeta basis, and MP2 in a quadruple-zeta one, in the DFT code (3 atoms): 91 s on 4 vCPUs (AMD EPYC).", "CCSD(T) in a triple-zeta basis, and MP2 in a quadruple-zeta one, in the DFT code (24 atoms): 295 s on 32 vCPUs (AMD EPYC).", "PBE0-D3(BJ) single points of the two unrelaxed fragments, in the DFT code (3 atoms): 18 s on 8 vCPUs (AMD EPYC)."]}